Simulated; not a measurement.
{"stack_from_the_bottom_up": "Cu(001) | Ni-terminated NiAl(001)", "subject": "The electrical resistance and the adhesion of a clean, sharp join of two conductors, as at the floor of a via in a chip's wiring.", "series": ["Sharp joins of Cu and NiAl (what changes is their faces or their orientation, and with those the strains of the match)", "Sharp joins with Cu(001) (what changes is the other conductor, and with it the match of the lattices)", "Sharp joins with Ni-terminated NiAl(001) (what changes is the other conductor, and with it the match of the lattices)"], "method": {"structure": "Plane-wave PAW r²SCAN in our DFT code, at 0 K, with a smooth cutoff centred on 480 eV and no spin–orbit coupling. The slab has 63 atoms and 32 Å², with vacuum beyond it and a dipole correction. Its crystals share one plane lattice, at which each bulk was relaxed along the normal. Each lead's outer planes keep that bulk's spacing, and the upper ones move as one block. The rest was relaxed with 24 k-points in the plane and 0.2 eV of Gaussian smearing, without spin.", "search": "The learned potentials PET-MAD-XS and PET-MAD proposed forms, in 360 relaxations and short anneals. Those varied each crystal's translation and twin, and the number of each lead's atoms at its face (by whole formula units), which come from or go to its bulk. 2 of 2 independent searches ended within 0.01 J/m² of PET-MAD's lowest. r²SCAN relaxed 6 forms, and the lowest that kept both leads' crystals whole is given. The faces, their terminations and orientation, and the repeat were chosen, and not searched. The interfaces were kept sharp, so mixing and reaction weren't tried.", "resistance": "Landauer transmission at zero bias between two semi-infinite perfect crystals, from plane-wave PAW DFT in our DFT code, in r²SCAN, PBEsol and LAK (the meta-GGA of Lebeda, Aschebrock and Kümmel), all on one structure. The junction's potential comes from a slab of 116 atoms, with about 15 Å or more of each crystal, k-points that span 38 Å or more, a Gaussian smearing of 0.1 eV and no search for lower electronic states. Each crystal's potential comes from a bulk run of its own. The plane waves fade out smoothly around 480 eV in r²SCAN, 360 eV in PBEsol and 570 eV in LAK. The conductance per area, G, is averaged over the electrons' energies at 300 K, with the atoms at rest, and is summed over 130 inequivalent k-points in r²SCAN, on a fixed mesh of 16×16. With G₁ and G₂ the perfect crystals' ballistic conductances, the specific resistance is 1/G − (1/G₁ + 1/G₂)/2, a formula that takes the arriving electrons' directions to be randomised. 1 fΩ m² is 10⁻¹⁵ Ω m².", "adhesion": "The work of adhesion parts two materials. A bare lead is left with a perfect, pure face, for which any atoms come from or go to its bulk. Each half keeps the stack's plane lattice, and was shaken and relaxed by r²SCAN, with no search for reconstructions. The energies are single points with 56 k-points and 0.15 eV of smearing, extrapolated to none, each with a search for lower electronic states, which tries other magnetic orders in r²SCAN only. PBEsol and RPBE use r²SCAN's structures, scaled evenly to their own mean volume of the two leads."}, "checks_and_errors": {"resistance": "This method missed its lab check. On sharp joins of 27 pairs of elemental metals, the main method differed from the resistances measured in cold, mostly sputtered multilayers by a factor of 1.8 on average, with 16 too high, and several off by over threefold. A magnet counted by a quarter of the sum of its two spins' resistances. Without the 4 pairs that mix most in those samples the mean factor was 1.6. Where two pairs' measurements differ by over 75%, it ordered them rightly 83% of the time. Through a layer of h-BN it was many orders of magnitude under the one measurement, whose transferred sheet may not have been in clean contact. We found no usable measurement for a conducting liner, a residue or a compound's join. As a second code, SIESTA with TBtrans repeated 88 of our smaller junctions in PBEsol, on the same structures and by the same formula. Of those, 53 had a liner or residue, and 81 were drawn at random. It gave no result on 2 more. It hadn't finished 2 more. Our DFT code's whole resistance differed from SIESTA's by a median 1.9%, and by at most 17%.", "adhesion": "Works of adhesion missed our lab check, on 12 similar pairs, nearly all with Cu. Clean cells at 0 K differed from the measurements, most of which were made hot, by 99% of their size on average (10 too high).", "our_tests_of_these_stacks": "In 12 stacks, longer leads with refined k-points moved the resistance by under 4%, but by 9% through graphene. In eight, denser k-points moved the work by under 1%. Relaxing 4 Å more of each lead moved the work by up to 3%, and the resistance by up to 4% in six joins and by 5, 9 and 21% through three crystalline films. In 12 joins drawn at random, a search of twice the effort from another seed found a form over 0.01 J/m² lower once, by 0.02 J/m². Another orientation can change both values far more. ", "limits": "A real join is often rough, mixed or contaminated. A small repeat has no widely spaced misfit dislocations, and fixes the crystals' orientation and strain."}, "layers_in_r²SCAN": {"lower Cu": {"crystal": "fcc", "surface_cells": 5, "principal_strains_in_the_plane_percent": [0.7, 0.7], "strain_along_the_normal_percent": -0.9}, "upper NiAl": {"crystal": "CsCl type", "surface_cells": 4, "principal_strains_in_the_plane_percent": [-0.6, -0.6], "strain_along_the_normal_percent": 0.9, "least_angle_between_its_closest_rows_and_those_of_the_crystal_below_deg": 27}, "atoms_added_to_the_lower_and_the_upper_lead's_perfect_face": [0, 0]}, "resistance": {"by_method": {"r²SCAN": {"specific_resistance_fOhm_m2": 0.694, "conductance_per_fOhm_m2": 0.6052, "perfect_crystal's_ballistic_conductance_per_fOhm_m2": {"lower Cu": 1.1, "upper NiAl": 0.992}, "percent_of_channels_reflected": {"lower Cu": 45.0, "upper NiAl": 39.0}, "percent_that_must_reflect_for_want_of_a_channel_at_the_same_wavevector_of_this_cell": {"lower Cu": 18.0, "upper NiAl": 9.0}, "change_in_the_resistance_on_every_other_k_point_percent": 2.3}, "PBEsol": {"specific_resistance_fOhm_m2": 0.684, "conductance_per_fOhm_m2": 0.6106, "perfect_crystal's_ballistic_conductance_per_fOhm_m2": {"lower Cu": 1.1, "upper NiAl": 0.998}, "percent_of_channels_reflected": {"lower Cu": 44.7, "upper NiAl": 38.8}, "percent_that_must_reflect_for_want_of_a_channel_at_the_same_wavevector_of_this_cell": {"lower Cu": 18.0, "upper NiAl": 10.0}, "change_in_the_resistance_on_every_other_k_point_percent": 1.7}, "LAK": {"specific_resistance_fOhm_m2": 0.707, "conductance_per_fOhm_m2": 0.5989, "perfect_crystal's_ballistic_conductance_per_fOhm_m2": {"lower Cu": 1.1, "upper NiAl": 0.987}, "percent_of_channels_reflected": {"lower Cu": 45.4, "upper NiAl": 39.3}, "percent_that_must_reflect_for_want_of_a_channel_at_the_same_wavevector_of_this_cell": {"lower Cu": 19.0, "upper NiAl": 10.0}, "change_in_the_resistance_on_every_other_k_point_percent": 3.8}}, "range_across_methods_as_percent_of_their_mean": 3.3, "what_it_adds_to_a_via_of_10_by_10_nm_in_r²SCAN_ohm": 6.94, "specific_resistance_if_the_join_scattered_every_electron_at_random_from_r²SCAN's_leads_fOhm_m2": 0.959}, "adhesion": {"lower Cu | upper NiAl": {"work_of_adhesion_J_m2": {"r²SCAN": 2.96, "PBEsol": 3.11, "RPBE": 2.15}, "work_functions_of_the_parted_faces_in_r²SCAN_eV": {"lower half": 4.54, "upper half": 4.61}}}, "other_low_forms": [{"r²SCAN_energy_over_the_given_form_J_m2": 0.025, "r²SCAN_specific_resistance_fOhm_m2": 0.626}], "bonds_and_charges_in_r²SCAN": {"lower Cu | upper NiAl": {"spacing_of_the_two_first_layers_A": 1.95, "their_ranges_of_heights_A": [0.31, 0.03], "pairs_of_the_two_materials": {"Cu-Al": {"shortest_A": 3.08}, "Cu-Ni": {"shortest_A": 2.3, "within_3.14_A": {"per_nm2": 37.1, "mean_A": 2.55}}}, "atoms_at_the_interface": {"lower Cu": {"Cu": {"atoms": 5, "mean_bader_charge_e": 0.01, "mean_hirshfeld_moment_muB": 0.0}}, "upper NiAl": {"Ni": {"atoms": 4, "mean_bader_charge_e": -1.15, "mean_hirshfeld_moment_muB": -0.02}}}}, "the leads' deeper relaxed planes": {"lower Cu": {"Cu": {"atoms": 15, "mean_bader_charge_e": 0.0, "mean_hirshfeld_moment_muB": 0.0}}, "upper NiAl": {"Al": {"atoms": 8, "mean_bader_charge_e": 1.98, "mean_hirshfeld_moment_muB": 0.0}, "Ni": {"atoms": 4, "mean_bader_charge_e": -1.85, "mean_hirshfeld_moment_muB": -0.03}}}, "net_bader_charge_e_per_nm2": {"lower Cu": 0.2, "upper NiAl": -0.2}}, "notes": ["r²SCAN found moments of up to 0.4 μB in the stack and 0.4 μB in the upper half, counting the slab's far faces. The other methods' single points lost them, so those moments may be an artefact of r²SCAN."], "structure": {"about": "The relaxed slab. Its first 15 atoms and its next 12 are perfect crystal, which the lower and the upper lead continue.", "cell_A": [[5.6906, 0.0, 0.0], [0.0, 5.6906, 0.0], [0.0, 0.0, 35.0]], "atoms_A": [["Cu", 2.845, 2.845, 10.042], ["Cu", 3.983, 5.122, 10.042], ["Cu", 5.122, 1.707, 10.042], ["Cu", 0.569, 3.983, 10.042], ["Cu", 1.707, 0.569, 10.042], ["Cu", 1.138, 2.276, 8.271], ["Cu", 2.276, 4.552, 8.271], ["Cu", 3.414, 1.138, 8.271], ["Cu", 4.552, 3.414, 8.271], ["Cu", 0.0, 0.0, 8.271], ["Cu", 5.122, 1.707, 6.5], ["Cu", 0.569, 3.983, 6.5], ["Cu", 1.707, 0.569, 6.5], ["Cu", 2.845, 2.845, 6.5], ["Cu", 3.983, 5.122, 6.5], ["Ni", 1.352, 1.448, 24.742], ["Ni", 4.197, 1.448, 24.742], ["Ni", 1.352, 4.293, 24.742], ["Ni", 4.197, 4.293, 24.742], ["Al", 2.775, 0.025, 26.186], ["Al", 5.62, 0.025, 26.186], ["Al", 2.775, 2.87, 26.186], ["Al", 5.62, 2.87, 26.186], ["Ni", 1.352, 1.448, 27.63], ["Ni", 4.197, 1.448, 27.63], ["Ni", 1.352, 4.293, 27.63], ["Ni", 4.197, 4.293, 27.63], ["Cu", 3.982, 5.246, 17.054], ["Cu", 5.246, 1.715, 17.078], ["Cu", 0.436, 3.964, 17.061], ["Cu", 1.732, 0.433, 17.092], ["Cu", 2.818, 2.865, 17.362], ["Cu", 2.275, 4.507, 15.354], ["Cu", 3.411, 1.188, 15.356], ["Cu", 4.502, 3.409, 15.351], ["Cu", 0.008, 0.004, 15.317], ["Cu", 1.184, 2.273, 15.356], ["Cu", 0.564, 3.974, 13.586], ["Cu", 1.718, 0.565, 13.582], ["Cu", 2.843, 2.845, 13.55], ["Cu", 3.975, 5.126, 13.587], ["Cu", 5.126, 1.715, 13.584], ["Cu", 4.555, 3.418, 11.81], ["Cu", 0.0, -0.001, 11.822], ["Cu", 1.135, 2.273, 11.808], ["Cu", 2.273, 4.555, 11.809], ["Cu", 3.418, 1.135, 11.808], ["Ni", 1.329, 1.545, 19.075], ["Ni", 4.108, 1.42, 19.07], ["Ni", 1.442, 4.31, 19.095], ["Ni", 4.217, 4.208, 19.091], ["Al", 2.774, 0.029, 20.415], ["Al", 5.622, 0.028, 20.361], ["Al", 2.778, 2.866, 20.443], ["Al", 5.617, 2.868, 20.416], ["Ni", 1.34, 1.447, 21.882], ["Ni", 4.199, 1.435, 21.883], ["Ni", 1.351, 4.304, 21.88], ["Ni", 4.209, 4.295, 21.88], ["Al", 2.775, 0.025, 23.311], ["Al", 5.621, 0.024, 23.311], ["Al", 2.775, 2.871, 23.309], ["Al", 5.62, 2.871, 23.311]]}, "run_times": ["r²SCAN relaxation of a bulk crystal, in our DFT code (1 atoms): 6 s on 8 vCPUs (AMD EPYC).", "r²SCAN relaxation of a bulk crystal, in our DFT code (2 atoms): 7 s on 16 vCPUs (AMD EPYC).", "r²SCAN relaxation of the bulk crystals on their common plane lattice, in our DFT code (1 atoms): 22 s on 16 vCPUs (AMD EPYC).", "search for the stack's forms with the learned potentials PET-MAD-XS and PET-MAD, 2 runs (63 atoms): 274 to 399 s each on 16 vCPUs (AMD EPYC).", "r²SCAN relaxation of the stack, in our DFT code, 6 runs (62 to 64 atoms): 11 to 20 s each on one H200.", "r²SCAN single point of a strained bulk crystal, in our DFT code (1 atoms): 25 s on 8 vCPUs (AMD EPYC).", "r²SCAN single point, in our DFT code, 2 runs (63 atoms): 49 to 55 s each on one H200.", "r²SCAN relaxation of one of the parted halves, in our DFT code, 2 runs (28 to 35 atoms): 31 to 39 s each on 16 vCPUs (AMD EPYC).", "r²SCAN single point, in our DFT code, 2 runs (28 to 35 atoms): 305 to 645 s each on 16 vCPUs (AMD EPYC).", "PBEsol relaxation of a bulk crystal, in our DFT code, 2 runs (1 to 2 atoms): 5 to 9 s each on 16 vCPUs (AMD EPYC).", "PBEsol single point, in our DFT code, 2 runs (28 to 35 atoms): 109 to 125 s each on 16 vCPUs (AMD EPYC).", "RPBE relaxation of a bulk crystal, in our DFT code, 2 runs (1 to 2 atoms): 6 to 11 s each on 16 vCPUs (AMD EPYC).", "RPBE single point, in our DFT code, 2 runs (28 to 35 atoms): 133 to 136 s each on 16 vCPUs (AMD EPYC).", "PBEsol single point, in our DFT code (63 atoms): 21 s on one H200.", "RPBE single point, in our DFT code (63 atoms): 30 s on one H200.", "r²SCAN transmission in our DFT code, 2 runs (116 atoms): 38 to 44 s each on one H200.", "PBEsol transmission in our DFT code (116 atoms): 45 s on one H200.", "LAK transmission in our DFT code (116 atoms): 46 s on one H200."]}